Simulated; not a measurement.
{"formula": "SrCuSb", "space_group": "P6_3/mmc", "property": "point defect", "of": {"defect": "Li on Sr's site"}, "method": {"name": "HSE06 supercell at one k-point, with the atoms held where r²SCAN+rVV10 left them after a search in PBEsol, and corrected for its size", "program": "VASP 6.6.1, with our DFT code for the band gap and the permittivities, and pydefect 0.10.1 for the correction", "known_error": "Only two deep acceptors' levels were checked, which were 0.06 and 0.13 eV deeper than measured; those tests had no host whose gap r²SCAN closes."}, "notes": ["A shallow level's depth isn't the hybrid's own, since the model takes its mass and permittivity from the study in r²SCAN."], "caution": "Some of these results are doubtful; see the notes after them.", "structure": {"cell": {"a": 4.494, "c": 8.806}, "sites": [["Sr", "2a", 0, 0, 0], ["Cu", "2c", "1/3", "2/3", 0.25], ["Sb", "2d", "1/3", "2/3", 0.75]], "relaxed_in": "r²SCAN+rVV10", "starting_structure": "a calculated one from the Materials Project"}, "values": {"host_band_gap_eV": 0.4, "stable_charges": [0, -1], "transition_levels": [{"charges": "0/-1", "above_valence_band_eV": 0.0, "below_conduction_band_eV": 0.4, "kind": "shallow acceptor"}]}, "ground_state": {"method": "r²SCAN+rVV10", "program": "our DFT code", "energy_above_hull_meV_per_atom": 0, "magnetic_order": "none"}, "notes_on_the_results": {"notes": ["Charges from +1 to −1 were calculated, in a supercell of 48 atoms whose images lie 11.8 Å apart. There, at one mean-value k-point, away from Γ, VASP relaxed eight defect structures with PBEsol, and then, with r²SCAN+rVV10, the best at each charge that the defect held. A relaxation stops, often at its first step in the second functional, once it is predicted to gain under 4 meV more in the first or 8 meV in the second, and that gain is counted. One that runs out of steps may have up to 50 meV left. The size correction (after Kumagai and Oba) uses a static permittivity of 16.2 to 18.4 by axis. That permittivity may not be converged.", "VASP then ran HSE06 on two of the defect's structures and on the perfect cell, with the atoms held. Those are the states that were stable in r²SCAN or might become so, and the hybrid hasn't tested any other charge. The valence-band top is the perfect cell's highest level, moved by r²SCAN's step from its k-point to the true top, and the gap of 0.4 eV is HSE06's by our DFT code. Spin–orbit coupling is left out, and may narrow that gap by up to a few tenths of an eV.", "As the Fermi level rises through the gap, the defect's charge goes from 0 to −1. (0/−1) is shallow: no deeper state of its hole was found, and a hydrogen-like model with a calculated band mass of 0.18 free-electron masses binds it by under 0.01 eV. No positive state was found to be stable in the gap.", "Counting from the valence-band top, the study from r²SCAN+rVV10's energies, in the same gap, has (0/−1) shallow, under 0.01 eV from the valence-band top by a hydrogen-like model.", "At a charge of −1, it has 6 Cu at 3.35 to 3.40 Å, 6 Sb at 3.36 to 3.40 Å and 8 Sr at 4.37 to 4.49 Å, where Sr had 6 Cu at 3.40 Å, 6 Sb at 3.40 Å and 8 Sr at 4.40 to 4.49 Å.", "In HSE06 some of the charge is in a band at a charge of 0, so that state is left out.", "These further numbers aren't settled. A state at a charge of 0 isn't counted, since some of the charge is in a band. If it is counted, then by HSE06's own states, at 0 and −1, (0/−1) lies 0.31 eV inside the valence band. The energy of so spread a hole depends on the cell. At its one k-point, the perfect crystal's highest filled level lies 0.59 eV below the valence-band top, and the hole gains up to 0.11 eV by exchange with itself.", "With so narrow a gap in r²SCAN the bands are far from parabolic, so the band mass is rough, and so is a shallow level's depth. Only the nearest neighbours are listed, so longer bonds may be left out.", "In r²SCAN+rVV10 the crystal's bands meet or nearly do, so its step to the valence-band top is rough.", "The remaining notes are on the crystal's structure and ground state.", "In r²SCAN+rVV10, a gap as narrow as this crystal's is often half the real one, or less.", "Spin–orbit coupling takes the ground state's density of states at the Fermi level from 0.00 to 0.09 per eV per atom."]}, "run_times": {"this_property": ["Our DFT code, r²SCAN single point, 2 runs (6 atoms): 6 s (75 k-points) and 8 s (405 k-points) on 4 vCPUs (AMD EPYC).", "Our DFT code, r²SCAN single point with band energies, 4 runs (6 atoms, 196 k-points): from 8 s (bands at 12 k-points) to 12 s (bands at 77 k-points) on 4 vCPUs (AMD EPYC), summing to 36 s.", "Our DFT code, HSE06 single point with band energies, 2 runs (6 atoms, 108 k-points): 23 s (bands at 1 k-point) and 45 s (bands at 3 k-points) on 16 vCPUs (AMD EPYC).", "Our DFT code, r²SCAN DFPT Γ-point phonons, permittivity and Born charges with their ground state (6 atoms, 405 k-points, 1,372-point k-mesh for the density and further k-points of its own for the field's response): 2.2 min on 16 vCPUs (AMD EPYC).", "pydefect, finite-size charge corrections, 8 runs: 2 s each on 4 vCPUs (AMD EPYC), summing to 16 s.", "Its runs, timed or not, include those on the perfect crystal, and the semilocal search for the defect's structures."]}}